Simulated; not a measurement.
{"formula": "Y0.208La1.792O3", "space_group": "Ia-3", "property": "random alloy", "of": {"alloy": "(Y1-xLax)2O3", "x": 0.896}, "method": {"name": "r²SCAN on a special quasirandom cell of 120 atoms, at 0 K and without the entropy of mixing; the gap is HSE06's without spin–orbit coupling, self-consistent on one k-point, plus what a dense mesh adds in the end members, and with degenerate band edges averaged", "program": "The DFT code, and icet 4.0 for the arrangement", "known_error": "In our tests on crystals other than halides to which it gave 4 to 6 eV, HSE06 missed 14 measured band gaps by 0.4 eV on average, nearly always too narrow, and 28 edges of absorption by as much, either way; in 15 alloys, mostly of tetrahedral semiconductors, its bowing was 0.2 eV off on average."}, "notes": ["In our tests two codes' mixing energies differed by up to 1.3 meV per atom, which here would be 0.03 eV in the interaction parameter.", "The distances are means over each shared site's 6 nearest atoms.", "Y is spread evenly over 2 kinds of site, though real atoms may prefer one.", "The formation energy is relative to double hcp La, hcp Y (ferromagnetic in r²SCAN, unlike the real metal; the moments lower it by about 40 meV per atom) and O₂ molecules.", "Our list of phases has no other structure of this formula, so none was compared."], "structure": {"cell": {"a": 11.298}, "sites": [[{"Y": 0.104, "La": 0.896}, "8a", 0, 0, 0], [{"Y": 0.104, "La": 0.896}, "24d", 0.279, 0, 0.25], ["O", "48e", 0.1018, 0.1397, 0.6287]], "relaxed_in": "r²SCAN", "starting_structure": "one between the relaxed Y2O3 and La2O3, both begun in the structure of Y2O3, which is a measured one from the Crystallography Open Database"}, "values": {"band_gap_eV": 4.95, "band_gap_with_spin_orbit_eV": 4.94, "gap_type": "indirect", "valence_top_at": "H", "conduction_bottom_at": "Γ", "least_direct_gap_eV": 5.15, "bowing_at_this_x_eV": 0.53, "end_members_gaps_in_this_structure_eV": {"Y2O3": 5.65, "La2O3": 4.92}, "mixing_energy_meV_per_atom": 9.1, "interaction_parameter_eV_per_shared_site": 0.245, "formation_energy_eV_per_atom": -3.691, "density_g_per_cm3": 5.81, "volume_Å3_per_atom": 18.02, "volume_above_vegards_law_percent": 0.0, "mean_nearest_neighbour_distances_Å": {"Y–O": 2.33, "La–O": 2.44}}, "ground_state": {"method": "r²SCAN", "program": "dft", "energy_above_hull_meV_per_atom": 11}, "notes_on_the_results": {"notes": ["The structure is the supercell's average, in Y2O3's symmetry, and the atoms lie up to 0.17 Å from its sites. A learned potential took the relaxation's first steps, and DFT finished it."]}, "run_times": {"this_property": ["The learned potential PET-MAD, first guess at the structure, which DFT may not use, 2 runs (40 atoms): 13 s each on 4 vCPUs.", "r²SCAN single point, 4 runs (40 atoms): from 15 s (4×4×4 k-mesh) to 53 s (3×3×3 k-mesh, spin-polarised) on 4 vCPUs, summing to 2.1 min.", "r²SCAN single point, 2 runs (40 atoms): 11 s (4×4×4 k-mesh) and 18 s (3×3×3 k-mesh, spin-polarised) on 16 vCPUs (AMD EPYC).", "r²SCAN relaxation, 3 runs: from 12 s (40 atoms, 3×3×3 k-mesh, 4 steps) to 17 min (120 atoms, 2×2×2 k-mesh, 5 steps) on 16 vCPUs (AMD EPYC), summing to 18 min.", "r²SCAN single point with band energies, 2 runs (40 atoms, 3×3×3 k-mesh): 2 s (bands at 12 k-points) and 3 s (bands at 26 k-points) on one H100 GPU.", "r²SCAN single point with band energies, 4 runs: from 15 s (40 atoms, 3×3×3 k-mesh, bands at 14 k-points) to 5.8 min (120 atoms, 1 k-point, bands at 14 k-points) on 16 vCPUs (AMD EPYC), summing to 6.8 min.", "r²SCAN single point with band energies, 2 runs (40 atoms, 3 k-points, bands at 3 k-points): 17 to 24 s each on 4 vCPUs (Intel Xeon).", "The learned potential PET-MAD, relaxations of the shaken end members, with the choice of their supercell (120 atoms): 41 s on 4 vCPUs (Intel Xeon).", "HSE06 single point with band energies, 4 runs (40 atoms, bands at 3 k-points): from 2.7 min to 5.0 min (both of those: 3 k-points) on 16 vCPUs, summing to 15 min.", "icet and the learned potential PET-MAD, search for a special quasirandom structure, and its relaxation to start DFT from (120 atoms): 45 s on 4 vCPUs (Intel Xeon).", "r²SCAN+SOC single point with band energies, 2 runs (40 atoms, 3 k-points, bands at 3 k-points): 1.8 to 2.2 min each on 16 vCPUs.", "HSE06 single point with unfolded bands (120 atoms, 1 k-point, bands at 3 k-points): 41 min on 16 vCPUs (AMD EPYC).", "Together these used 23 vCPU-hours and 5 s of an H100.", "Its runs, timed or not, include those on its pure end members."]}}